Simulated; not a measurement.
{"formula": "Cs2AmO2F4", "space_group": "C2/m", "property": "refractive index and optical absorption", "method": {"name": "r²SCAN by independent particles, moved to HSE06's gap, without excitons, local fields, phonons or spin–orbit coupling", "program": "dft", "known_error": "We have no test on magnets, and in our tests on 54 other crystals with direct gaps over 1.2 eV, it missed the refractive index measured below the gap by 3% on average."}, "notes": ["Spin–orbit coupling, which is left out, splits a partly filled f shell, and may change the gap and this spectrum markedly.", "The onsets share the error of HSE06's gap. We have no test on such magnets, and in our tests on four magnetic dioxides of actinides HSE06 missed the measured gap by 0.3 eV on average.", "Coordinates of k are in the reciprocal axes of the conventional cell.", "The remaining notes are on the crystal's structure and ground state.", "Nearly all the compounds of Am from which the hull is built are copies of like elements' compounds, so a missing competing phase is likelier than usual.", "A partly filled 5f shell has several states in r²SCAN, and a calculation can end in one that is up to 0.1 eV per atom above the lowest, with another gap and another ranking of the magnetic orders. In our tests against measurement, r²SCAN bound trivalent americium too weakly, by about 0.8 eV for each Am atom, and tetravalent by 0.4. So it can make americium divalent where it really isn't.", "r²SCAN puts the filled 5f levels of americium too high and the empty ones too low, so the real gap may be much wider than r²SCAN's, as it was by 1.5 to 2 eV in our tests of three dioxides.", "With spin–orbit coupling a gap in r²SCAN is usually too narrow, so it needn't be nearer the real one than the gap without.", "r²SCAN can choose the wrong magnetic order, or give one to a crystal that really has none."], "caution": "Some of these results are doubtful; see the notes after them.", "values": {"refractive_index_at_long_wavelengths": 1.64, "electronic_permittivity": 2.68, "refractive_index_at_589_nm": 1.66, "refractive_index_at_589_nm_by_polarisation": {"at 40° from c": 1.56, "along b": 1.59, "at 40° from a": 1.81}, "birefringence_at_long_wavelengths": 0.233, "birefringence_at_589_nm": 0.248, "abbe_number": 46, "onset_of_direct_absorption_at_1_per_μm_eV": 5.08, "onset_above_band_gap_eV": 1.38, "onset_of_direct_absorption_at_10_per_μm_eV": 5.39, "direct_absorption_at_589_nm_per_μm": 0, "efficiency_of_an_ideal_solar_cell_0.5_μm_thick_by_direct_absorption_percent": 0.0}, "structure": {"cell": {"a": 10.924, "b": 6.766, "c": 4.903, "beta": 90.5}, "sites": [["Cs", "4i", 0.3423, 0, 0.7034], ["Am", "2a", 0, 0, 0], ["O", "4i", 0.1214, 0, 0.2369], ["F", "8j", 0.0912, 0.2465, 0.7884]], "relaxed_in": "r²SCAN", "starting_structure": "a guess, made by putting other elements into another crystal's structure, with its cell estimated from like compounds, by learned potentials and a fit to DFT's volumes"}, "ground_state": {"method": "r²SCAN", "program": "dft", "energy_above_hull_meV_per_atom": 0, "magnetic_order": "ferromagnetic", "kind_of_order_is_decided_in_this_method": false}, "notes_on_the_results": {"notes": ["Every transition is moved up by 1.95 eV, which makes the least direct gap 3.74 eV, as in HSE06. The band gap in HSE06 is 3.70 eV, and without phonons nothing is absorbed between the two.", "The transition across r²SCAN's least direct gap, at the zone-boundary point k = (0, 0, 0.5), is forbidden or nearly so: its Kane energy 2|p|²/m is under 0.01 eV. No transition at that point up to 3.0 eV higher has a mean Kane energy of 1 eV.", "Direct absorption that is under 1 per μm, but can still matter in a thick piece, begins at the least direct gap of 3.74 eV.", "Some polarisation reaches 1 per μm at 4.26 eV, but from 4.30 to 5.07 eV none does, and only at 5.70 eV do they all. The first polarisation lies at 13° from c and the last at 41° from c, 54° apart. In between, the strongest absorption falls back to 0.00 per μm, at 5.00 eV.", "Up to 11 eV, the mean ε₂, smoothed by 0.1 eV, has peaks of 1.1 at 5.7 eV, 2.2 at 7.5 eV, 1.1 at 9.1 eV and 1.8 at 10.1 eV.", "The shift exceeds the gap that it corrects, so the strength of the absorption near the edge is uncertain. Where that absorption is strong, the index is uncertain too, even at long wavelengths. In a magnet one shift for all transitions is crude, and those within an ion's own shell, which colour many such crystals, are missing. With Am, spin–orbit coupling could lower the edge by anything from almost nothing to about 1.2 eV, and no value from this spectrum is corrected for that. If p, d or f levels of Am form a band edge, spin–orbit coupling mixes them, which can brighten a weak or forbidden transition, though not one that parity forbids, and can shrink the spread between polarisations. r²SCAN misplaces the f levels of Am, so the transitions from or to them are unreliable.", "A weaker band lies below the main absorption, and the onset at 1 per μm may be either's.", "The remaining notes are on the crystal's structure and ground state.", "The ground state's moments on americium are the spins alone, without the orbital moments that spin–orbit coupling brings. The real moments on americium, and their order, may be quite different, or they may vanish.", "The magnetic order is undecided, since the lowest states are too close to rank with confidence."]}, "run_times": {"this_property": ["HSE06 single point with band energies, 2 runs (9 atoms, 50 k-points, bands at 4 k-points, spin-polarised): 2.0 to 2.2 min each on 16 vCPUs (AMD EPYC).", "PBEsol+U single point, 2 runs (9 atoms, 18 k-points, spin-polarised): 12 s each on 4 vCPUs (Intel Xeon).", "PBEsol+U search for the lowest filling of the orbitals (9 atoms, 18 k-points, spin-polarised, light settings): 97 s on 4 vCPUs (Intel Xeon).", "r²SCAN single point with independent-particle optics, 2 runs (9 atoms, 240 k-points, spin-polarised): 27 s (1 k-point for the optics, 27 empty bands) and 4.1 min (48 empty bands, k·p interpolation between the k-points) on 16 vCPUs (AMD EPYC).", "Together these used 2.5 vCPU-hours."]}}